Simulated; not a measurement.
{"formula": "Ba2Sb", "space_group": "Cmcm", "property": "a calculation that gave no result", "of": {"calculation": "magnetocrystalline anisotropy", "settings": {"functional": "r2SCAN", "self-consistent": false}}, "method": {"name": "magnetocrystalline anisotropy, for the crystal as relaxed in r²SCAN+rVV10", "program": "dft"}, "caution": "The crystal's structure or ground state is in some doubt; see the notes after the results.", "structure": {"cell": {"a": 4.979, "b": 14.249, "c": 7.545}, "sites": [["Ba", "4a", 0, 0, 0], ["Ba", "4c", 0, 0.292, 0.25], ["Sb", "4c", 0, 0.6186, 0.25]], "relaxed_in": "r²SCAN+rVV10", "starting_structure": "a calculated one from the Alexandria database"}, "ground_state": {"method": "r²SCAN+rVV10", "program": "dft", "energy_above_hull_meV_per_atom": 65, "magnetic_order": "ferromagnetic", "kind_of_order_is_decided_in_this_method": false}, "notes_on_the_results": {"notes": ["The anisotropy is not settled, since the spins' response to spin–orbit coupling could not be solved.", "The remaining notes are on the crystal's structure and ground state.", "Another structure of this formula, one from the Materials Project in space group I4/mmm, lies 43 meV per atom below the crystal.", "DFT often gives a metal weak moments that the real one lacks, so this one's may not be real."]}, "run_times": {"this_calculation": ["r²SCAN single point with force-theorem magnetic anisotropy, stopped by an error (6 atoms, 144 k-points, spin-polarised): 2.2 min on 16 vCPUs (Intel Xeon)."]}}